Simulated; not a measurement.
{"material": "amorphous Si₈₃Zr₁₇ oxide", "nominal_atomic_percent": {"O": 66.67, "Si": 27.67, "Zr": 5.67}, "how_its_cells_were_made": "The learned potential PET-MAD-S 1.6 cooled 6 melts of about 101 atoms (starting temperature 4100 to 4500 K) at 89 to 99 K/ps, with its pressure corrected to DFT's, to 45% of their starting temperature, and then to 300 K in a few ps. VASP, in r²SCAN+rVV10 without spin, then relaxed each glass's atoms and volume at 0 K. Springs kept the hot anions from pairing. So fast a quench leaves more disorder than a real glass has, and the composition may really crystallise or unmix.", "cells": 6, "density": {"method": "The volume that VASP's r²SCAN+rVV10 gave after the learned potential's quench.", "known_error": "It was 4% from the measured density (root mean square) in 45 oxide glasses and dense films.", "g_per_cm3": 2.66}, "thermal_conductivity": {"method": "Calculated by the harmonic theory of Allen and Feldman, in r²SCAN+rVV10 without spin, by our plane-wave PAW DFT code. That relaxed each cell's atoms again at its volume, to 0.003 eV/Å, and found its force constants by perturbation theory, at 500 eV and Γ. They were interpolated to 4×4×4 wavevectors, with the long-ranged forces of the Born charges. A mode's diffusivity sums its couplings to the others by the heat flux, and we gave that sum's delta function a Gaussian's standard deviation of 1.4 to 1.5 meV, which is four spacings of the lower half of the modes. The modes have Bose–Einstein statistics, and the structure is frozen at every temperature. Anharmonicity, the long free paths of sound waves, any electrons' heat and a film's interfaces are left out.", "known_error": "It usually reads low, and it failed its check on films. For about 55 bulk oxide glasses at room temperature, it gave a median 0.8 of the measured value, and 0.65 to 1.1 for eight in ten. About a quarter of those were measured as diffusivities, which we multiplied by our own heat capacities. For 19 oxide and nitride films the median was 0.8 too, but that range was 0.5 to 1.6, and it predicted the changes between one laboratory's films no better than assuming none. In–Zn and In–Ga–Zn oxides read 0.45 to 0.75, and no oxide of Hf or Zr could be checked. Other temperatures are nearly unchecked, and the cold values can be much lower still, as Si₃N₄'s was at 100 K.", "numerical_tests": "In tests on three to fourteen oxide cells each, other k-points, a higher cutoff or HSE06 moved the value at 300 K by under 2%. Twice the atoms moved Al₂O₃'s by 2%, and SiO₂'s by −1 ± 8%. VASP's force constants, with our own sum, agreed within 3% in two cells.", "at_300_k_w_per_m_k": 0.828, "its_standard_error_over_the_cells": 0.02, "by_cell_at_300_k_w_per_m_k": {"1": 0.766, "2": 0.86, "3": 0.785, "4": 0.826, "5": 0.879, "6": 0.849}, "thermal_diffusivity_at_300_k_mm2_per_s": 0.477, "by_temperature_w_per_m_k": {"100 K": 0.433, "150 K": 0.589, "200 K": 0.694, "250 K": 0.77, "300 K": 0.828, "400 K": 0.907, "500 K": 0.956, "600 K": 0.989}}, "minimum_thermal_conductivity": {"method": "Cahill and Pohl's formula, for comparison, with the speeds of sound from Voigt's averages of VASP's r²SCAN+rVV10 elastic constants. For those a learned potential proposed how the ions follow a strain.", "known_error": "For about 75 oxides and nitrides, the value at 300 K was a median 1.0 times the measured one, and 0.7 to 1.6 for eight in ten. Such cells' Young's moduli average about a fifth under the measured ones, so the speeds are probably a tenth low.", "longitudinal_and_transverse_speeds_km_per_s": [5.57, 3.27], "at_300_k_w_per_m_k": 0.99, "at_high_temperature_w_per_m_k": 1.1}, "thermodynamics": {"method": "Our harmonic sums over the same r²SCAN+rVV10 modes of our DFT code, at constant volume.", "known_error": "They weren't checked against measurements. They leave out anharmonicity, expansion, the glass transition and the configurational entropy.", "heat_capacity_j_per_g_k": {"100 K": 0.241, "150 K": 0.374, "200 K": 0.485, "250 K": 0.577, "300 K": 0.653, "400 K": 0.767, "500 K": 0.845, "600 K": 0.897}, "vibrational_entropy_at_300_k_j_per_k_and_mole_of_atoms": 15.0, "zero_point_energy_mev_per_atom": 98.6}, "vibrations": {"method": "Our sums over the same harmonic r²SCAN+rVV10 modes and Allen–Feldman diffusivities of our DFT code, with the cells pooled. A participation ratio is 1 where all atoms share a mode's energy equally.", "known_error": "They weren't checked against measurements. In four cells of various glasses, VASP's wavenumbers agreed within about 5 cm⁻¹ (root mean square). So small a cell describes the lowest band poorly, and overstates a localised mode's participation ratio.", "columns": ["per cent of the modes", "their mean diffusivity in mm²/s", "per cent of the conductivity at 300 K", "their mean participation ratio at Γ", "per cent of the infrared intensity at Γ, by the Born charges of every cell"], "by_wavenumber_per_cm": {"0 to 100": [6.5, 0.908, 19.9, 0.41, 0.1], "100 to 200": [12.6, 0.718, 29.4, 0.46, 0.8], "200 to 300": [12.7, 0.512, 19.6, 0.45, 1.9], "300 to 400": [13.1, 0.374, 13.3, 0.45, 5.2], "400 to 500": [11.9, 0.293, 8.2, 0.44, 11.4], "500 to 600": [6.4, 0.225, 2.9, 0.32, 4.0], "600 to 700": [4.9, 0.231, 1.8, 0.29, 4.3], "700 to 800": [6.2, 0.256, 2.0, 0.27, 5.4], "800 to 900": [5.5, 0.129, 0.8, 0.18, 7.8], "900 to 1000": [4.9, 0.116, 0.4, 0.12, 16.3], "1000 to 1100": [7.4, 0.193, 0.8, 0.19, 28.7], "1100 to 1200": [5.6, 0.259, 0.6, 0.16, 11.5], "1200 to 1300": [2.2, 0.201, 0.1, 0.11, 2.5]}}, "dielectric_response": {"method": "Perturbation theory in r²SCAN+rVV10 by our DFT code, on a shifted 2×2×2 mesh, with the ions' part from the harmonic modes at Γ. One soft mode can dominate that part in a cell, so these are medians over every cell.", "known_error": "These weren't themselves checked against measurements. In 356 oxide cells both constants were a median 2% above those of a method in VASP, whose static constant erred by about 25% against measured oxides. That one was 1.6 to 1.8 times too high for five of nine films with much La or Zr, and only 0.4 to 0.6 of the four highest measured constants, those of Nb₂O₅, SrTa₂O₆, LaLuO₃ and a bismuth borate.", "electronic_dielectric_constant": 2.43, "static_dielectric_constant": 5.2, "mean_born_charges_e": {"O": -1.73, "Si": 3.31, "Zr": 4.31}}, "run_times": ["r²SCAN+rVV10 relaxation, perturbation theory with a field and Allen–Feldman sums in our DFT code, 6 runs (99 to 102 atoms): 407 to 646 s each on 16 vCPUs (AMD EPYC)."]}